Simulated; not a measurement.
{"formula": "ScPtAl2", "space_group": "Cmcm", "property": "Bader charges", "method": {"name": "r²SCAN, with Bader's analysis of the density", "program": "our DFT code", "known_error": "In our tests on over 100 crystals, our DFT code's and VASP's mean charges of an element differed by 0.01 e in the median, and by about 0.3 e at most, in perchlorates, where our DFT code's match a calculation with all the electrons."}, "notes": ["A Bader charge is not an oxidation state: in a salt it's usually smaller, and in an alloy it also counts how the atoms share the space.", "Our own script averages the atoms' charges, and gives any maximum of the density on a bond between two like atoms of a non-metal or metalloid to those atoms.", "Electrons between the atoms, as in an electride, count as an atom's unless the density has a maximum there.", "The values leave out spin–orbit coupling."], "structure": {"cell": {"a": 4.167, "b": 9.747, "c": 6.812}, "sites": [["Sc", "4c", 0, 0.0727, 0.25], ["Pt", "4c", 0, 0.7912, 0.25], ["Al", "8f", 0, 0.3596, 0.0507]], "relaxed_in": "r²SCAN", "starting_structure": "a calculated one from the Alexandria database"}, "values": {"mean_charges_e": {"Sc": 1.59, "Pt": -4.05, "Al": 1.23}, "mean_basin_volumes_Å3": {"Sc": 11.6, "Pt": 35.4, "Al": 11.1}}, "ground_state": {"method": "r²SCAN", "program": "our DFT code", "energy_above_hull_meV_per_atom": 0, "magnetic_order": "none"}, "run_times": {"this_property": ["Our DFT code, r²SCAN single point with Bader charges (8 atoms, 600 k-points): 30 s on 4 vCPUs (AMD EPYC)."]}}